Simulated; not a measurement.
{"defect": "a vacancy of Ga", "place": "2.1 Å into the In₀.₅Ga₀.₅P from interface 1, the (001) interface of GaAs under In₀.₅Ga₀.₅P", "stack": "In₀.₅Ga₀.₅P on GaAs(001)", "series": ["the Ga vacancy in a stack of In₀.₅Ga₀.₅P on GaAs(001), by its depth at interface 1, the (001) interface of GaAs under In₀.₅Ga₀.₅P"], "model": "The clean cell has 192 atoms and is 11.3 × 11.3 Å in the plane. It repeats 18 Å of GaAs and 16 Å of In₀.₅Ga₀.₅P, with no vacuum. The cell is a coherent (001) superlattice of 18 Å of GaAs and 16 Å of In₀.₅Ga₀.₅P, with GaAs's r²SCAN lattice constant in the plane (a = 5.668 Å). The In₀.₅Ga₀.₅P is compressed by 0.2%. An alloy is ordered, so that each site's four neighbours have their sublattice's mean composition, and its band edges differ somewhat from a random one's. Both interfaces have Ga–P bonds. It was built from the ideal lattices, and r²SCAN relaxed its atoms and its period.", "method": "Plane-wave PAW DFT in our DFT code, with waves that fade out about a cutoff of 510 eV and end at 561, the one k-point (¼, ¼, ¼) and 0.01 eV of Gaussian smearing. The meta-GGA r²SCAN and the screened hybrid HSE06 each relaxed all the atoms, at a fixed lattice. The learned potential PET-MAD, which knows no charge, relaxed 70 starts near this site and proposed 32 forms. Rough neutral single points, and then the relaxed states' orbitals, suggested which charges could be stable with the Fermi level between about -0.4 and 1.5 eV on HSE06's scale below. No charge past ±4 was tried, nor past ±2 in a cell that differs from the clean one only by an O atom or an added H. r²SCAN relaxed the likeliest forms, and some that were built by rule, with the charge +3, +1, 0, −1, −2, −3 or −4. In each charge that it held, it also relaxed any new form among the lowest two that another learned potential found from those forms and 32 or more distortions. That search had two rounds, whose starts and forms are counted together, repeats included. The second had more and other distortions, and handed up to twice as many forms to r²SCAN. HSE06 relaxed the lowest of them and further starts, with the charge +1, 0, −1, −2 or −3. Each charge's lowest state was then solved again, in every functional, with a free spin and a search for lower electronic states. A charge counts only if it stays at the defect. Its periodic images are removed by this study's own solution of Komsa and Pasquarello's model, with a Gaussian charge and a fitted dipole between layers of calculated permittivity, lined up at the far atoms. As a check, HSE06 relaxed each state again in a cell of twice the area, without that search. A layer's band edges are calculated apart, in the same functional on a k-mesh, and lined up by the potential at its inner atoms. They are the bulk material's, and lack a thin layer's confinement, though a monolayer's are those of the lone sheet. A crystal's have r²SCAN's shift from spin–orbit coupling, which nothing else has, and a glass's lie in the tails of its bands. No energy has vibrations or temperature.", "known_errors": "Against 10 measured levels of dangling bonds at Si and SiC under SiO₂, HSE06 was 0.58 eV off on average (28% of the gap). That failed our check, as it did no better between like cases than predicting no change. On Si its +1/0 levels were on average 0.31 eV too low (28%), and its 0/−1 levels 0.13 eV too high (12%). On SiC those of a C adatom over a second-layer C, which may not be the measured centre, were 2.01 eV too high (62%). Against 46 measured levels of main-group defects in bulk crystals, placed in the middle of such stacks' channels, HSE06 gave a value for 43, and was 0.13 eV off on average (7% of the gap). That missed our marks, but beat predicting no change between like cases. Against 24 measured levels of transition metals placed likewise, HSE06 was 0.18 eV off on average (13% of the gap). That passed our check. Against 7 measured valence offsets of heterojunctions, HSE06 was 0.12 eV off on average (23% of their size). That missed our marks, but beat predicting no change between like cases. HSE06's isotropic hyperfine couplings were a median of 22% from 9 measured ones. That missed our marks, but beat predicting no change between like cases. A 4×4 k-mesh moved r²SCAN's formation energies of seven defects by up to 0.03 eV (about 1%) in a stack on Si that is 12 Å wide, and a Si vacancy's by 0.18 eV (about 5%) in one of 11 Å. The search for forms had one round unless the method says two, and it can miss a lower one, above all in a glass. After one round, a harder search put some charge over 0.1 eV lower in r²SCAN in 18 of 70 random defects, by 0.55 eV on average (19% of those formation energies) and up to 1.3. After two, a third round did so in 8 of 50 others, by 0.47 eV on average (23% of those formation energies) and up to 1.0. A state with fewer than two unpaired electrons had our DFT code's light search for lower electronic states, and its standard one lowered none of 180 such states. In 139 defects, VASP's r²SCAN levels on the same structures differed by 0.02 eV on average (0.8% of the first layer's HSE06 gap).", "notes": ["In HSE06's charge +1, 0 and −1 a neighbouring P has moved into the vacant site and left its own, which makes another defect. So a level between such a charge and another joins two different defects.", "A cell of twice the area moves HSE06's energy of charge +1 by +0.17 eV and −1 by +0.18 eV, so the values aren't converged to better than that."], "conventions": "Edges, levels and orbitals count from each functional's own valence edge of GaAs, where that layer comes nearest to the defect. A formation energy has the Fermi level there, and exchanges atoms with α-Ga. A solid element has its r²SCAN structure, a dense k-mesh, and no spin unless it's Cr, Mn, Fe, Co or Ni. A hybrid's energy for a metal is a doubtful zero, as the program often warned there of an unstable state, and its search lowered Co and Ni by 0.1 to 0.3 eV an atom. Atoms keep their numbers in the clean stack. The near atoms' places count from the defect's centre, with z across the layers. Each is at its periodic image nearest that, so a bond may cross the cell's edge. An IAO charge is an atom's charge in our DFT code's intrinsic atomic orbitals. A distortion includes any shift of whole layers against each other, which so small a cell can exaggerate.", "the_site_in_the_clean_stack_in_HSE06": {"atoms": [{"atom": "Ga119", "bonds_angstrom": ["P 2.384", "P 2.384", "P 2.387", "P 2.387"], "bond_angles_degrees": [106.2, 107.9, 109.1, 109.1, 112.3, 112.3], "iao_charge": 0.15}], "distances_between_its_neighbours_angstrom": [3.82, 3.86, 3.89, 3.89, 3.96, 3.96]}, "band_edges_eV": {"HSE06": {"GaAs": {"valence": 0.0, "conduction": 1.25}, "In₀.₅Ga₀.₅P": {"valence": -0.36, "conduction": 1.4}}, "HISS": {"GaAs": {"valence": 0.0, "conduction": 1.62}, "In₀.₅Ga₀.₅P": {"valence": -0.39, "conduction": 1.76}}, "TASK": {"GaAs": {"valence": 0.0, "conduction": 1.56}, "In₀.₅Ga₀.₅P": {"valence": -0.33, "conduction": 1.79}}, "r²SCAN": {"GaAs": {"valence": 0.0, "conduction": 0.85}, "In₀.₅Ga₀.₅P": {"valence": -0.31, "conduction": 1.05}}, "G₀W₀ from HSE06, in the bulk crystal, on HSE06's scale, with no like correction to the defect's levels": {"known_error": "G₀W₀'s edges aren't shown to be better than the hybrids'. It has no vertex terms or vibrations, its gap of Si is 1.41 eV, or 26% over the 1.12 measured at room temperature, and a start from r²SCAN made seven crystals' gaps 6 to 15% narrower.", "GaAs": {"valence": -0.58, "conduction": 0.91}, "In₀.₅Ga₀.₅P": {"valence": -0.95, "conduction": 1.04}}}, "lowest held charges as the Fermi level rises through the gap of GaAs": {"HSE06": ["+1", "−3"], "HISS": ["+1", "−3"], "TASK": ["+1", "−2", "−3"], "r²SCAN": ["+1", "−2", "−3"]}, "charge_transition_levels": [{"charges": "+1/0", "eV": {"HSE06": 1.01, "HISS": 1.22, "TASK": 0.88, "r²SCAN": 0.73}, "against GaAs": {"in the gap": ["HSE06", "HISS", "TASK", "r²SCAN"]}, "in_HSE06": {"both_charges_can_be_the_lowest": false, "mass_weighted_distortion_angstrom_root_u": 4.8, "from the edges of GaAs, eV": {"over_valence": 1.01, "under_conduction": 0.24}, "from the edges of In₀.₅Ga₀.₅P, eV": {"over_valence": 1.36, "under_conduction": 0.4}, "at the fixed atoms of charge +1": {"vertical_level_eV": 1.44, "relaxation_energy_eV": 0.43}, "at the fixed atoms of charge 0": {"vertical_level_eV": 0.65, "relaxation_energy_eV": 0.35}, "eV in a cell of twice the area": 0.91}}, {"charges": "+1/−2", "eV": {"HSE06": 0.81, "HISS": 0.96, "TASK": 0.61, "r²SCAN": 0.51}, "against GaAs": {"in the gap": ["HSE06", "HISS", "TASK", "r²SCAN"]}}, {"charges": "+1/−3", "eV": {"HSE06": 0.78, "HISS": 0.94, "TASK": 0.63, "r²SCAN": 0.52}, "against GaAs": {"in the gap": ["HSE06", "HISS", "TASK", "r²SCAN"]}, "in_HSE06": {"both_charges_can_be_the_lowest": true, "mass_weighted_distortion_angstrom_root_u": 16.8, "note": "The two charges differ in their bonds, so the distortion and any relaxation energy include that rebonding, which may have a barrier.", "from the edges of GaAs, eV": {"over_valence": 0.78, "under_conduction": 0.47}, "from the edges of In₀.₅Ga₀.₅P, eV": {"over_valence": 1.14, "under_conduction": 0.62}, "eV in a cell of twice the area": 0.73}}, {"charges": "0/−1", "eV": {"HSE06": 0.93, "HISS": 1.18, "TASK": 0.95, "r²SCAN": 0.7}, "against GaAs": {"in the gap": ["HSE06", "HISS", "TASK", "r²SCAN"]}, "in_HSE06": {"both_charges_can_be_the_lowest": false, "mass_weighted_distortion_angstrom_root_u": 25.5, "note": "The two charges differ in their bonds, so the distortion and any relaxation energy include that rebonding, which may have a barrier.", "from the edges of GaAs, eV": {"over_valence": 0.93, "under_conduction": 0.32}, "from the edges of In₀.₅Ga₀.₅P, eV": {"over_valence": 1.28, "under_conduction": 0.48}, "at the fixed atoms of charge 0": {"vertical_level_eV": 1.51, "relaxation_energy_eV": 0.58}, "at the fixed atoms of charge −1": {"vertical_level_eV": 0.45, "relaxation_energy_eV": 0.48}, "eV in a cell of twice the area": 1.03}}, {"charges": "−1/−2", "eV": {"HSE06": 0.5, "HISS": 0.49, "TASK": -0.01, "r²SCAN": 0.11}, "against GaAs": {"in the gap": ["HSE06", "HISS", "r²SCAN"], "under the valence edge": ["TASK"]}, "in_HSE06": {"both_charges_can_be_the_lowest": false, "mass_weighted_distortion_angstrom_root_u": 20.0, "note": "The two charges differ in their bonds, so the distortion and any relaxation energy include that rebonding, which may have a barrier.", "from the edges of GaAs, eV": {"over_valence": 0.5, "under_conduction": 0.75}, "from the edges of In₀.₅Ga₀.₅P, eV": {"over_valence": 0.85, "under_conduction": 0.91}, "at the fixed atoms of charge −2": {"vertical_level_eV": 0.15, "relaxation_energy_eV": 0.35}, "eV in a cell of twice the area": 0.43}}, {"charges": "−2/−3", "eV": {"HSE06": 0.69, "HISS": 0.87, "TASK": 0.72, "r²SCAN": 0.55}, "against GaAs": {"in the gap": ["HSE06", "HISS", "TASK", "r²SCAN"]}, "in_HSE06": {"both_charges_can_be_the_lowest": false, "mass_weighted_distortion_angstrom_root_u": 2.3, "from the edges of GaAs, eV": {"over_valence": 0.69, "under_conduction": 0.56}, "from the edges of In₀.₅Ga₀.₅P, eV": {"over_valence": 1.05, "under_conduction": 0.71}, "at the fixed atoms of charge −2": {"vertical_level_eV": 0.85, "relaxation_energy_eV": 0.16}, "at the fixed atoms of charge −3": {"vertical_level_eV": 0.56, "relaxation_energy_eV": 0.13}, "eV in a cell of twice the area": 0.57}}], "U = E(q+1) + E(q−1) − 2E(q), in eV, by q": {"0": {"HSE06": -0.08, "HISS": -0.04, "TASK": 0.07, "r²SCAN": -0.03}, "−1": {"HSE06": -0.43, "HISS": -0.69, "TASK": -0.96, "r²SCAN": -0.59}, "−2": {"HSE06": 0.2, "HISS": 0.38, "TASK": 0.73, "r²SCAN": 0.45}}, "charge_states": [{"charge": "+1", "formation_energy_eV": {"HSE06": 2.83, "HISS": 3.19, "r²SCAN": 3.02}, "in_HSE06": {"net_spin_moment_mu_B": 0, "atoms": [{"atom": "P127", "bonds_angstrom": {"P124": 2.249, "Ga135": 2.446, "In113": 2.547, "In129": 2.586}, "bond_angles_degrees": [104.8, 105.0, 109.7, 110.0, 111.9, 114.8], "iao_charge": -0.14, "iao_charge_in_the_clean_stack": -0.23}, {"atom": "P124", "bonds_angstrom": {"P107": 2.248, "P127": 2.249, "P112": 2.254}, "bond_angles_degrees": [105.6, 107.3, 107.8], "iao_charge": 0.1, "iao_charge_in_the_clean_stack": -0.23}, {"atom": "P107", "bonds_angstrom": {"P124": 2.248, "Ga103": 2.418, "Ga99": 2.456, "In115": 2.59}, "bond_angles_degrees": [101.2, 105.9, 108.8, 109.5, 114.6, 115.7], "iao_charge": -0.09, "iao_charge_in_the_clean_stack": -0.18}, {"atom": "P112", "bonds_angstrom": {"P124": 2.254, "Ga97": 2.417, "Ga104": 2.464, "In114": 2.589}, "bond_angles_degrees": [100.9, 105.8, 107.9, 110.5, 114.0, 116.6], "iao_charge": -0.09, "iao_charge_in_the_clean_stack": -0.18}, {"atom": "In116", "bonds_angstrom": {"P126": 2.574, "P110": 2.593, "P108": 2.641, "In131": 2.984}, "bond_angles_degrees": [98.2, 99.1, 99.3, 100.3, 101.5, 150.6], "iao_charge": 0.16, "iao_charge_in_the_clean_stack": 0.3}, {"atom": "In131", "bonds_angstrom": {"P142": 2.565, "P125": 2.596, "P139": 2.62, "In116": 2.984}, "bond_angles_degrees": [98.3, 100.4, 100.9, 101.0, 101.4, 147.1], "iao_charge": 0.17, "iao_charge_in_the_clean_stack": 0.3}, {"atom": "Ga136", "bonds_angstrom": {"P140": 2.306, "P144": 2.319, "P128": 2.321}, "bond_angles_degrees": [116.7, 117.2, 117.9], "iao_charge": 0.24, "iao_charge_in_the_clean_stack": 0.15}], "distances_across_the_defect_angstrom": {"P124–P107": 2.25, "P127–P124": 2.25, "P124–P112": 2.25, "P107–P112": 3.59, "P127–P107": 3.62, "P127–P112": 3.64}, "new_bonds_angstrom": {"P107–P124": 2.25, "P112–P124": 2.25, "In116–In131": 2.98, "P124–P127": 2.25}, "broken_bonds_angstrom": {"In116–P124": 3.76, "P124–In131": 3.79, "P124–Ga136": 4.48}, "largest_move_of_a_host_atom_angstrom": {"within 5 Å": 2.44, "beyond": 0.2}, "localised_orbitals": [{"eV": 1.51, "spin": "both", "filling": 0.0, "share_on_the_near_atoms": 0.48, "largest_shares": {"P124": 0.09, "P127": 0.07, "P112": 0.06, "P107": 0.05}}], "included_correction_for_periodic_images_eV": 0.04, "near_atoms_angstrom": {"P124": [-0.01, 0.06, -0.05], "P127": [1.27, 1.39, 1.22], "P112": [1.35, -1.14, -1.39], "P107": [-1.2, 1.38, -1.42], "In116": [-2.72, -2.51, 0.4], "In131": [-2.76, -0.41, 2.52], "Ga104": [-0.03, -2.75, -2.64], "Ga99": [-2.79, 0.01, -2.7], "Ga135": [-0.06, 2.73, 2.77], "In129": [2.8, -0.04, 2.73], "In114": [2.82, -2.74, 0.01], "In115": [-2.82, 2.82, 0.0], "Ga97": [2.88, 0.12, -2.77], "Ga103": [0.08, 2.94, -2.74], "In113": [2.86, 2.9, -0.08], "Ga136": [0.14, -3.13, 3.11], "P139": [-1.37, 1.2, 4.05], "P108": [-1.4, -4.12, -1.22], "P110": [-4.22, -1.31, -1.34], "P128": [1.29, -4.21, 1.4], "P144": [1.28, -1.43, 4.21], "P125": [-4.31, 1.37, 1.43], "P126": [-4.37, -4.21, 1.42], "P142": [-4.37, -1.45, 4.22], "P140": [-1.38, -4.37, 4.31]}}, "change of HSE06's formation energy in a cell of twice the area, eV": 0.17, "higher_forms_without_the_electronic_search": {"r²SCAN": [{"eV_higher": 0.63, "net_spin_moment_mu_B": 0, "new_bonds_angstrom": {"Ga99–In115": 2.85, "P107–P112": 2.28, "P107–P124": 2.25, "P107–P127": 2.25}, "broken_bonds_angstrom": {"Ga99–P107": 3.89, "Ga103–P107": 4.48, "P107–In115": 3.68}}, {"eV_higher": 1.67, "net_spin_moment_mu_B": 0, "new_bonds_angstrom": {"P107–P112": 2.3, "P112–P124": 2.28}, "broken_bonds_angstrom": {"Ga97–P112": 4.08, "P112–In114": 3.93}}, {"eV_higher": 1.92, "net_spin_moment_mu_B": 0}]}}, {"charge": "0", "formation_energy_eV": {"HSE06": 3.83, "HISS": 4.4, "r²SCAN": 3.75}, "in_HSE06": {"net_spin_moment_mu_B": 1, "atoms": [{"atom": "P127", "bonds_angstrom": {"P124": 2.25, "Ga135": 2.449, "In113": 2.546, "In129": 2.601}, "bond_angles_degrees": [104.6, 105.5, 109.1, 109.9, 111.7, 115.3], "iao_charge": -0.14, "iao_charge_in_the_clean_stack": -0.23}, {"atom": "P124", "bonds_angstrom": {"P127": 2.25, "P107": 2.252, "P112": 2.255}, "bond_angles_degrees": [105.7, 107.2, 107.3], "iao_charge": 0.11, "iao_charge_in_the_clean_stack": -0.23}, {"atom": "P107", "bonds_angstrom": {"P124": 2.252, "Ga103": 2.415, "Ga99": 2.455, "In115": 2.597}, "bond_angles_degrees": [101.4, 105.8, 108.5, 109.4, 114.7, 115.8], "iao_charge": -0.1, "iao_charge_in_the_clean_stack": -0.18}, {"atom": "P112", "bonds_angstrom": {"P124": 2.255, "Ga97": 2.414, "Ga104": 2.458, "In114": 2.606}, "bond_angles_degrees": [100.6, 106.8, 107.7, 110.2, 114.0, 116.4], "iao_charge": -0.09, "iao_charge_in_the_clean_stack": -0.18}, {"atom": "Ga136", "bonds_angstrom": {"P140": 2.384, "P144": 2.396, "P128": 2.425}, "bond_angles_degrees": [105.4, 107.0, 108.9], "iao_charge": -0.01, "iao_charge_in_the_clean_stack": 0.15}, {"atom": "In116", "bonds_angstrom": {"P126": 2.575, "P110": 2.597, "P108": 2.646, "In131": 2.933}, "bond_angles_degrees": [98.8, 99.9, 100.3, 100.5, 102.7, 148.2], "iao_charge": 0.17, "iao_charge_in_the_clean_stack": 0.3}, {"atom": "In131", "bonds_angstrom": {"P142": 2.576, "P139": 2.636, "P125": 2.64, "In116": 2.933}, "bond_angles_degrees": [96.5, 98.6, 100.2, 100.3, 101.6, 150.0], "iao_charge": 0.18, "iao_charge_in_the_clean_stack": 0.3}], "distances_across_the_defect_angstrom": {"P127–P124": 2.25, "P124–P107": 2.25, "P124–P112": 2.26, "P107–P112": 3.59, "P127–P107": 3.62, "P127–P112": 3.63}, "new_bonds_angstrom": {"P107–P124": 2.25, "P112–P124": 2.26, "In116–In131": 2.93, "P124–P127": 2.25}, "broken_bonds_angstrom": {"In116–P124": 3.76, "P124–In131": 3.72, "P124–Ga136": 4.09}, "largest_move_of_a_host_atom_angstrom": {"within 5 Å": 2.42, "beyond": 0.22}, "hirshfeld_spins": {"Ga136": 0.34, "In116": 0.08, "P144": 0.07, "In131": 0.06}, "hyperfine_couplings_MHz": [{"atom": "Ga136", "isotope": "Ga-69", "isotropic": 2085.7, "principal_values": [2015.0, 2016.9, 2225.0]}, {"atom": "In116", "isotope": "In-115", "isotropic": 981.8, "principal_values": [954.2, 969.3, 1021.8]}, {"atom": "P144", "isotope": "P-31", "isotropic": 168.2, "principal_values": [146.7, 150.1, 207.6]}, {"atom": "P140", "isotope": "P-31", "isotropic": 140.5, "principal_values": [124.6, 128.0, 168.9]}], "localised_orbitals": [{"eV": 0.69, "spin": "up", "filling": 1.0, "share_on_the_near_atoms": 0.47, "largest_shares": {"Ga136": 0.27, "In116": 0.09, "P144": 0.07, "In131": 0.06}}, {"eV": 1.54, "spin": "down", "filling": 0.0, "share_on_the_near_atoms": 0.47, "largest_shares": {"Ga136": 0.22, "In116": 0.09, "P144": 0.05, "In131": 0.05}}, {"eV": 1.65, "spin": "up", "filling": 0.0, "share_on_the_near_atoms": 0.39, "largest_shares": {"P124": 0.08, "P112": 0.05, "P107": 0.05, "P127": 0.05}}, {"eV": 1.66, "spin": "down", "filling": 0.0, "share_on_the_near_atoms": 0.4, "largest_shares": {"P124": 0.08, "P112": 0.06, "P107": 0.05, "P127": 0.04}}], "included_correction_for_periodic_images_eV": -0.01, "near_atoms_angstrom": {"P124": [-0.03, 0.05, -0.04], "P112": [1.34, -1.14, -1.37], "P127": [1.27, 1.38, 1.23], "P107": [-1.21, 1.38, -1.41], "In131": [-2.71, -0.47, 2.5], "In116": [-2.76, -2.49, 0.38], "Ga104": [-0.04, -2.74, -2.63], "Ga99": [-2.8, 0.02, -2.7], "Ga135": [-0.06, 2.74, 2.77], "In129": [2.79, -0.06, 2.77], "In114": [2.8, -2.78, 0.05], "Ga97": [2.87, 0.12, -2.75], "In115": [-2.82, 2.82, 0.03], "Ga103": [0.07, 2.94, -2.73], "Ga136": [-0.16, -2.81, 2.88], "In113": [2.85, 2.9, -0.06], "P139": [-1.35, 1.19, 4.04], "P108": [-1.4, -4.11, -1.22], "P128": [1.25, -4.18, 1.46], "P144": [1.3, -1.46, 4.23], "P110": [-4.26, -1.3, -1.37], "P125": [-4.3, 1.35, 1.44], "P142": [-4.35, -1.47, 4.21], "P126": [-4.36, -4.22, 1.42], "P140": [-1.32, -4.34, 4.29]}}, "change of HSE06's formation energy in a cell of twice the area, eV": 0.08, "higher_forms_without_the_electronic_search": {"r²SCAN": [{"eV_higher": 0.26, "net_spin_moment_mu_B": 1, "new_bonds_angstrom": {"Ga99–In115": 2.92, "Ga103–In115": 3.0, "P107–P112": 2.28, "P107–P124": 2.24, "P107–P127": 2.26}, "broken_bonds_angstrom": {"Ga99–P107": 3.95, "Ga103–P107": 4.02, "P107–In115": 3.56}}, {"eV_higher": 0.87, "net_spin_moment_mu_B": 1}, {"eV_higher": 1.14, "net_spin_moment_mu_B": 1, "new_bonds_angstrom": {"P112–P124": 2.31}, "broken_bonds_angstrom": {"Ga97–P112": 3.87}}]}}, {"charge": "−1", "formation_energy_eV": {"HSE06": 4.76, "HISS": 5.58, "r²SCAN": 4.45}, "in_HSE06": {"net_spin_moment_mu_B": 0, "atoms": [{"atom": "P127", "bonds_angstrom": {"P107": 2.256, "Ga135": 2.446, "In129": 2.543, "In113": 2.605}, "bond_angles_degrees": [104.5, 106.1, 110.2, 110.5, 111.2, 113.9], "iao_charge": -0.15, "iao_charge_in_the_clean_stack": -0.23}, {"atom": "P124", "bonds_angstrom": {"P107": 2.242, "Ga136": 2.403, "In131": 2.589, "In116": 2.608}, "bond_angles_degrees": [99.5, 105.2, 109.2, 110.3, 111.6, 119.2], "iao_charge": -0.15, "iao_charge_in_the_clean_stack": -0.23}, {"atom": "P107", "bonds_angstrom": {"P124": 2.242, "P127": 2.256, "P112": 2.268}, "bond_angles_degrees": [106.7, 107.7, 108.3], "iao_charge": 0.13, "iao_charge_in_the_clean_stack": -0.18}, {"atom": "P112", "bonds_angstrom": {"P107": 2.268, "Ga97": 2.461, "Ga104": 2.471, "In114": 2.57}, "bond_angles_degrees": [105.2, 106.7, 109.0, 110.0, 111.7, 114.1], "iao_charge": -0.1, "iao_charge_in_the_clean_stack": -0.18}, {"atom": "Ga99", "bonds_angstrom": {"P110": 2.381, "As93": 2.498, "As92": 2.56, "In115": 2.761}, "bond_angles_degrees": [98.1, 100.6, 101.4, 107.9, 113.0, 133.1], "iao_charge": -0.06, "iao_charge_in_the_clean_stack": 0.11}, {"atom": "Ga103", "bonds_angstrom": {"P111": 2.402, "As91": 2.509, "As95": 2.558, "In115": 2.765}, "bond_angles_degrees": [97.8, 99.8, 101.6, 107.4, 113.2, 133.8], "iao_charge": -0.07, "iao_charge_in_the_clean_stack": 0.12}, {"atom": "In115", "bonds_angstrom": {"P109": 2.692, "Ga99": 2.761, "Ga103": 2.765, "P123": 2.782, "P125": 2.852}, "iao_charge": 0.17, "iao_charge_in_the_clean_stack": 0.3}], "distances_across_the_defect_angstrom": {"P124–P107": 2.24, "P127–P107": 2.26, "P107–P112": 2.27, "P124–P112": 3.62, "P127–P124": 3.65, "P127–P112": 3.65}, "new_bonds_angstrom": {"Ga99–In115": 2.76, "Ga103–In115": 2.77, "P107–P112": 2.27, "P107–P124": 2.24, "P107–P127": 2.26}, "broken_bonds_angstrom": {"Ga99–P107": 3.88, "Ga103–P107": 3.91, "P107–In115": 3.47}, "largest_move_of_a_host_atom_angstrom": {"within 5 Å": 2.43, "beyond": 0.24}, "localised_orbitals": [{"eV": 0.49, "spin": "both", "filling": 1.0, "share_on_the_near_atoms": 0.46, "largest_shares": {"Ga103": 0.16, "Ga99": 0.14, "In115": 0.08, "P125": 0.05}}], "included_correction_for_periodic_images_eV": 0.0, "near_atoms_angstrom": {"P107": [-0.01, -0.03, 0.07], "P112": [1.32, -1.3, -1.25], "P127": [1.32, 1.24, 1.37], "P124": [-1.14, -1.45, 1.39], "In115": [-2.35, 2.37, -0.81], "Ga104": [-0.09, -2.77, -2.65], "Ga103": [-0.2, 2.95, -2.45], "Ga99": [-2.95, 0.23, -2.45], "Ga97": [2.76, 0.09, -2.69], "Ga135": [-0.03, 2.76, 2.73], "In131": [-2.81, 0.03, 2.71], "In113": [2.82, 2.81, -0.07], "In116": [-2.82, -2.82, -0.06], "In129": [2.91, -0.1, 2.84], "In114": [2.88, -2.88, 0.03], "Ga136": [0.09, -2.91, 2.86], "P123": [-1.33, 4.0, 1.2], "As92": [-1.52, -1.26, -3.97], "As95": [1.28, 1.54, -3.99], "P125": [-4.17, 1.5, 1.2], "P139": [-1.27, 1.36, 4.21], "P110": [-4.37, -1.37, -1.41], "P111": [1.41, 4.4, -1.42], "P109": [-4.2, 4.23, -1.44], "As93": [-4.3, 1.46, -4.16], "As91": [-1.44, 4.3, -4.17]}}, "change of HSE06's formation energy in a cell of twice the area, eV": 0.18, "higher_forms_without_the_electronic_search": {"HSE06": [{"eV_higher": 0.23, "net_spin_moment_mu_B": 2}, {"eV_higher": 0.37, "net_spin_moment_mu_B": 0}], "r²SCAN": [{"eV_higher": 0.1, "net_spin_moment_mu_B": 0, "new_bonds_angstrom": {"P107–P124": 2.26, "P112–P124": 2.27, "In116–In131": 2.88, "P124–P127": 2.27, "In131–Ga136": 2.77}, "broken_bonds_angstrom": {"In116–P124": 3.73, "P124–In131": 3.48, "P124–Ga136": 4.05, "P125–In131": 3.03}}, {"eV_higher": 0.59, "net_spin_moment_mu_B": 0, "new_bonds_angstrom": {"P112–P124": 2.34}, "broken_bonds_angstrom": {"Ga97–P112": 3.63}}]}}, {"charge": "−2", "formation_energy_eV": {"HSE06": 5.26, "HISS": 6.07, "r²SCAN": 4.56}, "in_HSE06": {"net_spin_moment_mu_B": 1, "atoms": [{"atom": "P127", "bonds_angstrom": {"Ga135": 2.328, "In113": 2.49, "In129": 2.493}, "bond_angles_degrees": [98.4, 103.7, 103.8], "iao_charge": -0.31, "iao_charge_in_the_clean_stack": -0.23}, {"atom": "P124", "bonds_angstrom": {"Ga136": 2.328, "In116": 2.49, "In131": 2.493}, "bond_angles_degrees": [98.4, 103.7, 103.8], "iao_charge": -0.31, "iao_charge_in_the_clean_stack": -0.23}, {"atom": "P107", "bonds_angstrom": {"Ga99": 2.353, "Ga103": 2.357, "In115": 2.532}, "bond_angles_degrees": [102.8, 103.6, 113.3], "iao_charge": -0.18, "iao_charge_in_the_clean_stack": -0.18}, {"atom": "P112", "bonds_angstrom": {"Ga97": 2.353, "Ga104": 2.358, "In114": 2.532}, "bond_angles_degrees": [102.8, 103.6, 113.3], "iao_charge": -0.18, "iao_charge_in_the_clean_stack": -0.18}], "distances_across_the_defect_angstrom": {"P127–P124": 3.48, "P107–P112": 3.59, "P124–P112": 3.64, "P127–P107": 3.64, "P124–P107": 3.78, "P127–P112": 3.78}, "largest_move_of_a_host_atom_angstrom": {"within 5 Å": 0.22, "beyond": 0.05}, "hirshfeld_spins": {"P112": 0.29, "P107": 0.29, "P106": 0.04, "P109": 0.04}, "hyperfine_couplings_MHz": [{"atom": "P112", "isotope": "P-31", "isotropic": 384.0, "principal_values": [271.6, 273.0, 607.3]}, {"atom": "P107", "isotope": "P-31", "isotropic": 383.2, "principal_values": [271.3, 272.8, 605.5]}, {"atom": "P106", "isotope": "P-31", "isotropic": 11.3, "principal_values": [-11.2, -11.0, 56.1]}, {"atom": "P109", "isotope": "P-31", "isotropic": 11.3, "principal_values": [-11.2, -11.0, 56.0]}], "localised_orbitals": [{"eV": -0.03, "spin": "down", "filling": 1.0, "share_on_the_near_atoms": 0.57, "largest_shares": {"P124": 0.2, "P127": 0.19, "In113": 0.04, "In116": 0.04}}, {"eV": -0.03, "spin": "up", "filling": 1.0, "share_on_the_near_atoms": 0.47, "largest_shares": {"P127": 0.18, "P124": 0.07, "P107": 0.04, "P112": 0.03}}, {"eV": 0.1, "spin": "up", "filling": 1.0, "share_on_the_near_atoms": 0.36, "largest_shares": {"P107": 0.1, "P112": 0.1, "P106": 0.03, "P109": 0.03}}, {"eV": 0.15, "spin": "down", "filling": 1.0, "share_on_the_near_atoms": 0.55, "largest_shares": {"P107": 0.12, "P112": 0.12, "P127": 0.09, "P124": 0.08}}, {"eV": 0.82, "spin": "down", "filling": 0.0, "share_on_the_near_atoms": 0.66, "largest_shares": {"P112": 0.24, "P107": 0.24, "P106": 0.04, "P109": 0.04}}], "included_correction_for_periodic_images_eV": 0.14, "near_atoms_angstrom": {"P124": [-1.12, -1.33, 1.32], "P127": [1.12, 1.33, 1.32], "P107": [-1.27, 1.27, -1.42], "P112": [1.27, -1.27, -1.42], "In131": [-2.74, -0.08, 2.75], "In129": [2.74, 0.08, 2.75], "Ga103": [-0.02, 2.81, -2.69], "Ga104": [0.02, -2.81, -2.69], "In115": [-2.75, 2.76, -0.02], "In114": [2.75, -2.76, -0.02], "In113": [2.75, 2.76, 0.1], "In116": [-2.75, -2.76, 0.1], "Ga99": [-2.8, 0.03, -2.71], "Ga97": [2.8, -0.03, -2.71], "Ga136": [-0.09, -2.8, 2.8], "Ga135": [0.09, 2.8, 2.8], "P139": [-1.3, 1.42, 4.23]}}, "change of HSE06's formation energy in a cell of twice the area, eV": 0.11, "higher_forms_without_the_electronic_search": {"r²SCAN": [{"eV_higher": 1.17, "net_spin_moment_mu_B": 1, "new_bonds_angstrom": {"Ga99–In115": 2.76, "Ga103–In115": 2.76, "P107–P124": 2.24, "P107–P127": 2.22}, "broken_bonds_angstrom": {"Ga99–P107": 3.84, "Ga103–P107": 3.84, "P107–In115": 2.94}}]}}, {"charge": "−3", "formation_energy_eV": {"HSE06": 5.95, "HISS": 6.94, "r²SCAN": 5.11}, "in_HSE06": {"net_spin_moment_mu_B": 0, "atoms": [{"atom": "P127", "bonds_angstrom": {"Ga135": 2.322, "In129": 2.485, "In113": 2.494}, "bond_angles_degrees": [98.5, 103.8, 105.0], "iao_charge": -0.29, "iao_charge_in_the_clean_stack": -0.23}, {"atom": "P124", "bonds_angstrom": {"Ga136": 2.322, "In131": 2.486, "In116": 2.494}, "bond_angles_degrees": [98.5, 103.8, 105.0], "iao_charge": -0.29, "iao_charge_in_the_clean_stack": -0.23}, {"atom": "P107", "bonds_angstrom": {"Ga99": 2.334, "Ga103": 2.343, "In115": 2.488}, "bond_angles_degrees": [100.5, 101.6, 109.0], "iao_charge": -0.27, "iao_charge_in_the_clean_stack": -0.18}, {"atom": "P112", "bonds_angstrom": {"Ga97": 2.334, "Ga104": 2.343, "In114": 2.488}, "bond_angles_degrees": [100.6, 101.6, 109.0], "iao_charge": -0.27, "iao_charge_in_the_clean_stack": -0.18}], "distances_across_the_defect_angstrom": {"P127–P124": 3.48, "P107–P112": 3.54, "P124–P112": 3.57, "P127–P107": 3.57, "P124–P107": 3.69, "P127–P112": 3.7}, "largest_move_of_a_host_atom_angstrom": {"within 5 Å": 0.22, "beyond": 0.06}, "localised_orbitals": [{"eV": 0.18, "spin": "both", "filling": 1.0, "share_on_the_near_atoms": 0.62, "largest_shares": {"P124": 0.22, "P127": 0.2, "In116": 0.04, "In113": 0.04}}, {"eV": 0.3, "spin": "both", "filling": 1.0, "share_on_the_near_atoms": 0.53, "largest_shares": {"P107": 0.1, "P112": 0.1, "P127": 0.1, "P124": 0.09}}, {"eV": 0.61, "spin": "both", "filling": 1.0, "share_on_the_near_atoms": 0.57, "largest_shares": {"P107": 0.2, "P112": 0.2, "P106": 0.05, "P109": 0.05}}], "included_correction_for_periodic_images_eV": 0.32, "near_atoms_angstrom": {"P124": [-1.12, -1.32, 1.33], "P127": [1.12, 1.33, 1.33], "P107": [-1.26, 1.24, -1.33], "P112": [1.26, -1.24, -1.33], "Ga103": [-0.08, 2.78, -2.65], "Ga104": [0.08, -2.78, -2.65], "Ga99": [-2.78, 0.09, -2.68], "Ga97": [2.78, -0.09, -2.68], "In131": [-2.75, -0.07, 2.73], "In129": [2.75, 0.07, 2.73], "In116": [-2.74, -2.76, 0.08], "In113": [2.74, 2.76, 0.08], "In115": [-2.77, 2.78, -0.08], "In114": [2.77, -2.78, -0.08], "Ga136": [-0.08, -2.8, 2.78], "Ga135": [0.08, 2.8, 2.78], "P139": [-1.3, 1.42, 4.22]}}, "change of HSE06's formation energy in a cell of twice the area, eV": -0.02}], "charges_tried_and_not_held": {"r²SCAN": {"−4": "an electron lay in the stack's own empty states, wholly or in part"}}, "agreement_of_the_functionals": {"formation_energies_of_one_sign": "5 of 5"}, "run_times": ["r²SCAN relaxation in our DFT code (192 atoms): 93 s on 16 vCPUs (AMD EPYC).", "search of the defect's forms with the learned potential PET-MAD, 2 runs (191 atoms): 128 to 138 s each on 16 vCPUs (Intel Xeon).", "r²SCAN single point with a search for lower states in our DFT code (192 atoms): 129 s on 32 vCPUs (AMD EPYC).", "r²SCAN rough single points on the proposed forms in our DFT code, 7 runs (191 atoms): 202 to 439 s each on 16 vCPUs (AMD EPYC 9755, Intel Xeon 6975P-C, Intel Xeon Platinum 8259CL).", "r²SCAN relaxation in our DFT code, 52 runs (191 to 192 atoms): 12 to 45 s each on one H100.", "relaxations with a learned potential, and not DFT, 10 runs (191 atoms): 4 to 9 s each on one shared H100.", "r²SCAN single point with a search for lower states in our DFT code, 5 runs (191 atoms): 14 to 18 s each on one H100.", "HSE06 relaxation in our DFT code (192 atoms): 200 s on 32 vCPUs (AMD EPYC).", "HSE06 single point with a search for lower states in our DFT code (192 atoms): 57 s on one H200.", "HSE06 relaxation in our DFT code, 13 runs (191 to 384 atoms): 17 to 121 s each on one H100.", "HSE06 single point with a search for lower states in our DFT code, 12 runs (191 atoms): 47 to 108 s each on one H100.", "HISS single point with a search for lower states in our DFT code, 5 runs (191 atoms): 62 to 82 s each on one H100.", "HISS single point with a search for lower states in our DFT code (192 atoms): 77 s on one H200.", "TASK single point with a search for lower states in our DFT code, 5 runs (191 atoms): 14 to 17 s each on one H100.", "TASK single point with a search for lower states in our DFT code (192 atoms): 100 s on 32 vCPUs (AMD EPYC)."]}